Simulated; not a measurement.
{"formula": "Ba2Cu2VF12", "space_group": "P-1", "property": "dielectric response", "method": {"name": "r²SCAN+U (U = 1 eV on V) finite displacements for the vibrations and the Born charges, by forces and Berry phases, and HSE06 perturbation theory for the electronic permittivity, at 0 K, in its magnetic order", "program": "dft", "known_error": "In our tests of this method on magnetic insulators in which HSE06 gave a value, most of them with a U, the electronic permittivity was typically 5% from the measured one (12 crystals, whose mean errors reached 10%), and the static one typically 7% (15, many measured at room temperature, whose mean errors reached 21%)."}, "notes": ["Perturbation theory here doesn't take r²SCAN with spin, so the electronic permittivity is HSE06's, on the same structure.", "The indices and the reflectance, at normal incidence, hold well below the gap and above the vibrations, and the polarisability is by Clausius and Mossotti's relation. A single permittivity is a mean over directions, and the single index and the reflectance follow from the mean electronic permittivity. The principal indices are listed lowest first, and the birefringence is their spread.", "Tensors have x along a and y in the plane of a and b, and a Born tensor is that of the atom at its site's listed position, with a row for each direction of the field. An element's sites are numbered in the structure's order.", "The listed frequencies are harmonic, at Γ and transverse, with each degenerate set given once. Stability away from Γ wasn't calculated.", "The remaining notes are on the crystal's structure and ground state.", "r²SCAN+U can choose the wrong magnetic order, or give one to a crystal that really has none."], "caution": "Some of these results are doubtful; see the notes after them.", "values": {"static_permittivity": 10.3, "electronic_permittivity": 2.52, "ionic_permittivity": 7.78, "refractive_index": 1.59, "principal_refractive_indices": [1.572, 1.587, 1.601], "birefringence": 0.029, "reflectance_below_the_gap": 0.051, "electronic_polarisability_Å3_per_formula_unit": 18.4, "static_permittivity_tensor": [[10.9, 1.04, -0.7], [1.04, 9.63, -2.36], [-0.7, -2.36, 10.4]], "electronic_permittivity_tensor": [[2.53, 0.01, 0.02], [0.01, 2.53, 0.03], [0.02, 0.03, 2.49]], "born_charges_e": [{"site": "Ba", "mean": 2.79, "tensor": [[2.69, -0.06, -0.1], [0.06, 2.9, 0.17], [-0.07, 0.22, 2.77]]}, {"site": "Cu", "mean": 2.03, "tensor": [[1.98, -0.01, 0.17], [-0.1, 2.08, 0.08], [0.33, -0.05, 2.02]]}, {"site": "V", "mean": 4.42, "tensor": [[4.75, 0.31, 0.43], [0.26, 4.43, -0.11], [-0.42, -0.03, 4.09]]}, {"site": "F1", "mean": -1.17, "tensor": [[-0.86, -0.4, -0.15], [-0.37, -1.95, -0.05], [-0.06, 0.01, -0.7]]}, {"site": "F2", "mean": -1.17, "tensor": [[-1.31, 0.29, -0.82], [0.18, -0.68, 0.25], [-0.49, 0.16, -1.52]]}, {"site": "F3", "mean": -1.24, "tensor": [[-1.22, 0.01, 0.14], [0.19, -1.26, 0.17], [-0.14, 0.27, -1.23]]}, {"site": "F4", "mean": -1.15, "tensor": [[-1.03, 0.02, 0.01], [-0.01, -1.2, -0.15], [-0.12, -0.29, -1.21]]}, {"site": "F5", "mean": -1.18, "tensor": [[-1.73, 0.28, 0.58], [0.17, -0.89, -0.12], [0.71, -0.16, -0.92]]}, {"site": "F6", "mean": -1.12, "tensor": [[-0.89, -0.28, -0.04], [-0.26, -1.22, -0.28], [0.06, -0.15, -1.25]]}], "infrared_active_frequencies_cm-1": [68, 91, 105, 134, 137, 147, 167, 175, 189, 199, 207, 218, 242, 247, 291, 310, 319, 339, 390, 431, 496, 531, 580, 630], "permittivity_that_each_adds": [2.17, 1.72, 0.71, 0.01, 0.51, 0.1, 0.1, 0.09, 0.03, 0.68, 0.11, 0.23, 0.14, 0.16, 0.07, 0.07, 0.01, 0.02, 0.08, 0.12, 0.18, 0.2, 0.12, 0.14], "other_optical_frequencies_cm-1": [69, 81, 88, 101, 123, 132, 141, 149, 166, 171, 192, 207, 241, 254, 270, 280, 294, 304, 399, 456, 486, 499, 519, 599], "highest_polar_longitudinal_frequency_cm-1": 696}, "structure": {"cell": {"a": 5.306, "b": 7.082, "c": 7.295, "alpha": 65.51, "beta": 69.59, "gamma": 71.58}, "sites": [["Ba", "2i", 0.2242, 0.2902, 0.2869], ["Cu", "2i", 0.4505, 0.7154, 0.3295], ["V", "1a", 0, 0, 0], ["F", "2i", 0.0287, 0.7428, -0.0059], ["F", "2i", 0.0924, 0.8779, 0.2586], ["F", "2i", 0.2308, 0.4498, 0.5655], ["F", "2i", 0.3253, 0.8482, 0.5309], ["F", "2i", 0.3694, 0.9958, 0.8626], ["F", "2i", 0.4635, 0.4149, 0.866]], "relaxed_in": "r²SCAN+U (U = 1 eV on V)", "starting_structure": "a calculated one from the Materials Project"}, "ground_state": {"method": "r²SCAN+U", "program": "dft", "energy_above_hull_meV_per_atom": 6, "magnetic_order": "antiferromagnetic", "kind_of_order_is_decided_in_this_method": false}, "notes_on_the_results": {"notes": ["Of the 7.78 that the ions add to the mean permittivity, 2.17 comes from the vibration at 68 cm⁻¹ (kinetic energy 54% Ba and 31% F), 1.72 from that at 91 cm⁻¹ (55% Ba and 31% F) and 0.71 from that at 105 cm⁻¹ (55% F, 31% Ba and 11% V). The polar vibrations' mean frequency, weighted by what each adds and taken over inverse squares, is 98 cm⁻¹.", "The lowest optical vibration's kinetic energy is 54% Ba and 31% F, and the highest one's 56% F and 44% V.", "Where the gap without exact exchange is narrow or closed, as it is here, HSE06's electronic permittivity can be far off.", "The structure's symmetry forbids piezoelectricity.", "For comparison, the crystal was relaxed again and calculated wholly in PBEsol, with a U of 7 eV on Cu and 2.4 eV on V. Its volume there is 0.4% smaller. Its gap on the k-mesh is then 1.64 eV. That gives a mean electronic permittivity of 2.82 and a static one of 12.0, with the lowest vibration at 61 cm⁻¹. That relaxation, and any run in PBEsol with phonons or Berry phases, count in this record's times, but not in its values.", "The remaining notes are on the crystal's structure and ground state.", "The magnetic order is undecided, since the lowest states are too close to rank with confidence.", "The crystal has moments on Cu, which has no U, and in our tests on such compounds the gap in r²SCAN+U was typically a third of HSE06's."]}, "run_times": {"this_property": ["r²SCAN+U finite-difference Γ-point phonons with their ground state (34 atoms, 48 k-points, spin-polarised): 34 min on 16 vCPUs (AMD EPYC).", "r²SCAN+U single point with Berry-phase polarisation, 52 runs (34 atoms, 140 k-points, spin-polarised): 56 s to 3.7 min each on 16 vCPUs (AMD EPYC), summing to 2.5 h.", "HSE06 single point (34 atoms, 16 k-points, spin-polarised): 33 min on 16 vCPUs (AMD EPYC).", "HSE06 DFPT permittivity and Born charges with their ground state (34 atoms, 16 k-points, further k-points of its own for the field's response, spin-polarised): 13 min on 32 vCPUs (AMD EPYC).", "PBEsol+U single point, 3 runs (34 atoms, spin-polarised): from 9 s (20 k-points) to 50 s (84 k-points) on 16 vCPUs (AMD EPYC), summing to 71 s.", "PBEsol+U search for the lowest filling of the orbitals (34 atoms, 6 k-points, spin-polarised, light settings): 3.0 min on 4 vCPUs (AMD EPYC).", "PBEsol+U relaxation (34 atoms, 20 k-points, spin-polarised, 6 steps): 29 s on 16 vCPUs (AMD EPYC).", "PBEsol+U single point with band energies, 2 runs (34 atoms, 84 k-points, spin-polarised): 62 s (bands at 46 k-points) and 89 s (bands at 107 k-points) on 16 vCPUs (AMD EPYC).", "PBEsol+U DFPT Γ-point phonons, permittivity and Born charges with their ground state (34 atoms, 36 k-points, further k-points of its own for the field's response, spin-polarised): 8.2 min on 16 vCPUs (AMD EPYC).", "Together these used 68 vCPU-hours."]}}